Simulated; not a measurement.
{"formula": "BiPO4", "space_group": "P2_1/m", "property": "band gap", "method": {"name": "HSE06, without phonons or spin–orbit coupling, but for the values that name the coupling", "program": "dft", "known_error": "In our tests on 56 compounds of Tl, Pb or Bi, HSE06 without spin–orbit coupling missed the measured gap by 0.5 eV on average, and was usually too wide."}, "notes": ["The change that spin–orbit coupling makes to the gap is from HSE06 made self-consistent with it.", "In our tests on 16 gaps under 4 eV, HSE06 with the coupling was 0.2 eV narrower than measured on average, and it can be 1 eV narrower in an ionic crystal.", "Coordinates of k are in the reciprocal axes of the conventional cell."], "values": {"band_gap_eV": 5.29, "gap_type": "indirect", "valence_top_at": "zone-boundary point k = (0, 0.5, 0.5)", "conduction_bottom_at": "zone-boundary point k = (0, 0, 0.5)", "least_direct_gap_eV": 5.58, "least_direct_gap_at": "zone-boundary point k = (0, 0, 0.5)", "band_gap_with_spin_orbit_eV": 4.65, "least_direct_gap_with_spin_orbit_eV": 4.76}, "measured": ["The measured optical gap is 4.2 eV, from a Tauc plot for an indirect gap, at an unstated temperature, by diffuse reflectance, on a powder, taken here to be of the form with space group P2_1/m (Pan et al., Catalysis Science & Technology, 2011).", "A measured optical gap includes the effect of vibrations, which usually narrow it, by as much as 1 eV in the widest gaps. The exciton's binding lowers it too, and only some calculations include that. It can lie above a calculated one where the gap is indirect or forbidden, or where it is read from a Tauc plot, which depends on the kind of transition that is assumed.", "Measured: band gap 4.54 eV (powder, diffuse reflectance)."], "structure": {"cell": {"a": 4.729, "b": 7.105, "c": 4.883, "beta": 96.71}, "sites": [["Bi", "2e", 0.1627, 0.25, 0.1398], ["P", "2e", 0.6934, 0.25, 0.6258], ["O", "2e", 0.3676, 0.25, 0.6049], ["O", "2e", 0.764, 0.25, 0.3239], ["O", "4f", 0.174, 0.5801, 0.2095]], "relaxed_in": "r²SCAN", "starting_structure": "a measured one from the Crystallography Open Database"}, "ground_state": {"method": "r²SCAN", "program": "dft", "energy_above_hull_meV_per_atom": 0, "band_gap_eV": 4.54, "band_gap_with_spin_orbit_eV": 3.89, "magnetic_order": "none"}, "run_times": {"this_property": ["HSE06 single point with band energies, 2 runs (12 atoms): 16 s (24 k-points, bands at 3 k-points) and 3.1 min (45 k-points, bands at 8 k-points) on 16 vCPUs (Intel Xeon).", "HSE06+SOC single point with band energies (12 atoms, 24 k-points, bands at 3 k-points): 4.3 min on 16 vCPUs (Intel Xeon).", "Together these used 2.1 vCPU-hours."]}}